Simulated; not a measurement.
{"formula": "BaSm2CoO5", "space_group": "Immm", "property": "relaxed structure and formation energy", "method": {"name": "r²SCAN+U (U = 2.3 eV on Co)", "program": "our DFT code", "known_error": "On oxides and halides with a U in our tests, it missed measured formation enthalpies by 0.03 eV per atom and volumes by 1% on average. Its competing phases and elements may have used any of our builds. Put on one zero, their energies agreed within 0.13 meV per atom in nine of ten, but about one magnetic run in fifty ended in another state."}, "notes": ["A learned potential took the relaxation's first steps, and DFT finished it. No distortion of lower symmetry was looked for, except any that an order of spins or orbitals brings, so the crystal may be unstable against one.", "The hull is built from a list of measured and predicted phases of these elements, in the same method. Most of those were relaxed by a learned potential and then loosely by DFT, which in a few left the potential's cell as it was.", "The energies of the metals with a U, and of O₂, F₂ and Cl₂, each have a shift that is fitted to measured formation enthalpies.", "A label such as O1 counts that element's sites, in the structure's order.", "The formation energy is relative to bcc Ba, rhombohedral Sm, Co's fitted energy and O₂'s fitted energy.", "Our list of phases has no other structure of this formula, so none was compared.", "Sm is calculated as trivalent, with its 4f electrons held in the core, so their moment and levels are left out. Its PAW file is pslibrary's, regenerated with an added f projector that was set by agreement with VASP.", "Holding 4f in the core leaves false steps in formation energy from one lanthanide to the next. In our tests against measurement, and relative to La₂O₃, the sesquioxides in plain r²SCAN are bound too weakly by 0.4 eV for each Pr, 0.25 for Nd and 0.1 for Sm, and too strongly by up to 0.1 for Tb to Er and 0.2 for Tm. Gd's and Lu's, with 4f in the valence, are 0.15 and 0.2 too weak on that scale. The steps are smaller in alloys. The energy above the hull mostly cancels these steps. A frozen 4f shell overstates the lanthanides' contraction. In our r²SCAN tests against measured cells, insulators' volumes were typically 2% too large with Pr or Nd and 1 to 2% too small with Dy to Tm, against 0.5% too large with Y, La or Lu. Sm's empty 4f level may really lie below the conduction band, and narrow the gap.", "Its gap is called direct or indirect in the zone of the magnetic cell, which is twice as large as the crystal's primitive cell and folds its bands.", "In our tests on oxides, the gap in r²SCAN with a U missed measured ones by 0.5 eV on average, and was about as often too wide as too narrow.", "r²SCAN+U can choose the wrong magnetic order, or give one to a crystal that really has none."], "caution": "Some of these results are doubtful; see the notes after them.", "values": {"formation_energy_eV_per_atom": -3.08, "energy_above_hull_meV_per_atom": 0, "band_gap_eV": 2.28, "gap_is_direct": true, "least_direct_gap_eV": 2.28, "density_g_per_cm3": 7.33, "volume_Å3_per_atom": 14.53, "magnetic_order_without_4f_moments": "antiferromagnetic", "kind_of_order_is_decided_in_this_method": true, "net_moment_without_4f_moments_μB_per_formula_unit": 0.0, "dimensions_of_bonding": 3, "is_polar": false, "nearest_neighbours_Å": {"Co–O": 1.9, "Sm–O": 2.32, "Ba–O": 2.94}, "neighbours": {"Ba": "10 O (2 at 2.94 and 8 at 2.98 Å)", "Sm": "7 O (2 at 2.32, 1 at 2.38 and 4 at 2.46 Å)", "Co": "6 O (2 at 1.90 and 4 at 2.24 Å, the nearest two 180° apart) [CoO₆ octahedron, uneven bonds, angles 79 to 101°]", "O1": "2 Co at 1.90 Å (180° apart), 2 Sm at 2.38 Å and 2 Ba at 2.94 Å", "O2": "1 Co at 2.24 Å, 3 Sm (1 at 2.32 and 2 at 2.46 Å) and 2 Ba at 2.98 Å"}, "shortest_distances_of_other_pairs_Å": {"Sm–Co": 3.04, "Ba–Co": 3.5, "Sm–Sm": 3.67, "Ba–Sm": 3.79, "Ba–Ba": 3.79, "Co–Co": 3.79}, "lowest_mixture_of_other_formulas": [{"formula": "Sm2O3", "space_group": "Ia-3", "share_of_atoms": 0.556, "formation_energy_eV_per_atom": -3.818, "structure_is_from": "the Materials Project"}, {"formula": "BaCoO2", "space_group": "P3_121", "share_of_atoms": 0.444, "formation_energy_eV_per_atom": -2.089, "structure_is_from": "the Materials Project"}], "energy_above_that_mixture_meV_per_atom": -31}, "measured": ["Measured at an unlisted temperature: a = 3.788 Å, b = 5.903 Å and c = 11.703 Å (Mevs and Müller-Buschbaum, Journal of the Less Common Metals, 1989; COD 2002440). The relaxed volume is 0.1% smaller. In the measured cell, the relaxed fractional coordinates put every atom within 0.01 Å of its measured place.", "Measured: volume 14.54 Å³/atom (diffraction)."], "structure": {"cell": {"a": 3.79, "b": 5.889, "c": 11.718}, "sites": [["Ba", "2a", 0, 0, 0], ["Sm", "4j", 0.5, 0, 0.2969], ["Co", "2c", 0.5, 0.5, 0], ["O", "2d", 0.5, 0, 0.5], ["O", "8l", 0, 0.2421, 0.3523]], "relaxed_in": "r²SCAN+U (U = 2.3 eV on Co)", "before_relaxation": {"source": "a measured one from the Crystallography Open Database", "space_group": "Immm", "cell": {"a": 3.788, "b": 5.903, "c": 11.703}, "sites": [["Ba", "2a", 0, 0, 0], ["Sm", "4j", 0.5, 0, 0.2967], ["Co", "2c", 0.5, 0.5, 0], ["O", "2d", 0.5, 0, 0.5], ["O", "8l", 0, 0.243, 0.353]]}}, "notes_on_the_results": {"notes": ["Through its 10 O, Ba shares faces with 2 Ba, 4 Sm and 4 Co, edges with 4 Sm, and corners with 2 Ba and 8 Sm. Through its 7 O, Sm shares faces with 2 Ba and 2 Co, edges with 2 Ba and 6 Sm, and corners with 4 Ba, 1 Sm and 2 Co. Through its 6 O, Co shares faces with 4 Ba and 4 Sm, and corners with 4 Sm and 2 Co (Co–O–Co 180°).", "The relaxed crystal is itself among the listed phases, one from the Materials Project, and the Materials Project or the COD lists a sample in its space group.", "Occupations of the d shells' natural orbitals, out of 1 for each spin, with U = 2.3 eV on Co: Co, majority 1.00 × 2, 0.99 × 2, 0.98 and minority 0.98 × 2, 0.18, 0.10, 0.08.", "The electrons with a U may settle in several states, and this is the lowest that a search found in this cell."]}, "run_times": {"relaxation_and_ground_state": ["Our DFT code, r²SCAN+U single point, 14 runs: from 8 s (9 atoms, 64 k-points, light settings) to 20 s (18 atoms, 40 k-points, spin-polarised, light settings) on 4 vCPUs (AMD EPYC), summing to 3.3 min.", "Our DFT code, r²SCAN+U single point (18 atoms, 162 k-points, spin-polarised): 19 s on 16 vCPUs (AMD EPYC).", "Our DFT code, r²SCAN+U search for the lowest filling of the orbitals, 2 runs (spin-polarised, light settings): 9 s (18 atoms, 12 k-points) and 21 s (9 atoms, 32 k-points) on 4 vCPUs (AMD EPYC).", "Our DFT code, r²SCAN+U relaxation (9 atoms, 64 k-points, spin-polarised, 6 steps): 17 s on 4 vCPUs (AMD EPYC).", "Our DFT code, r²SCAN+U relaxation (18 atoms, 162 k-points, spin-polarised, 5 steps): 34 s on 16 vCPUs (AMD EPYC).", "Our DFT code, r²SCAN+U single point with band energies, 3 runs (18 atoms, 162 k-points, spin-polarised): from 17 s (bands at 15 k-points) to 30 s (bands at 107 k-points) on 16 vCPUs (AMD EPYC), summing to 65 s.", "Together these used 48 vCPU-minutes."]}}